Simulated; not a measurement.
{"formula": "V2MnRu", "space_group": "Fm-3m", "property": "magnetic ground state among collinear orders", "method": {"name": "r²SCAN", "program": "dft", "known_error": "On metals of V to Ni other than oxides and halides in our tests, it told rightly whether a magnet has a net moment or is an antiferromagnet in 82 of 96, made strong magnets' net moments 14% too large on average, and gave moments to 13 of 22 that have no magnetic order. Its competing phases and elements may have used any of our builds. Put on one zero, their energies agreed within 0.13 meV per atom in nine of ten, but about one magnetic run in fifty ended in another state."}, "notes": ["The moments are spins alone, and a site's is that within a sphere whose radius is about 0.4 of its atom's shortest bond.", "The polarisation is averaged over about 0.1 eV.", "Moments that are too large can reverse the polarisation's sign, as they do in iron.", "In our tests r²SCAN made most magnetic metals' net moments too large, a few by over half. A weak moment can be several times too large, and even a large one may not be real."], "caution": "Some of these results are doubtful; see the notes after them.", "structure": {"cell": {"a": 5.989}, "sites": [["V", "8c", 0.25, 0.25, 0.25], ["Mn", "4a", 0, 0, 0], ["Ru", "4b", 0.5, 0.5, 0.5]], "relaxed_in": "r²SCAN", "starting_structure": "a calculated one from the Alexandria database"}, "values": {"magnetic_order": "ferrimagnetic", "kind_of_order_is_decided_in_this_method": true, "net_moment_μB_per_formula_unit": 0.03, "magnetisation_T": 0.007, "site_moments_μB": {"V": -1.49, "Mn": 2.89, "Ru": 0.6}, "spin_polarisation_at_fermi_level_percent": 6, "list_of_orders": [{"order": "the ground state's order (spins opposed in all of the Mn–V pairs at 2.59 Å)", "energy_meV_per_magnetic_atom": 0}, {"order": "no moments", "energy_meV_per_magnetic_atom": 125}]}, "ground_state": {"method": "r²SCAN", "program": "dft", "energy_above_hull_meV_per_atom": 48}, "notes_on_the_results": {"notes": ["By their coarse meshes of k-points, the list's energies can be several meV off.", "Another structure of this formula, one from OQMD in space group P4/mmm, lies 14 meV per atom below the crystal.", "Spins are opposed in all of the Mn–V pairs at 2.59 Å and in none of the V–V pairs at 2.99 Å.", "This is the lowest state found from nine collinear starts. The list's distances and energies, per V or Mn atom, are from rougher runs with fewer k-points, on the structure relaxed from parallel spins. Some spins of a parallel start turned over by themselves, so there is no relaxed parallel state to compare with."]}}